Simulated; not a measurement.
{"series": "Capture at the (+1/0) level of F_i in silicon, alone and with a neighbouring defect", "what_changes": "the neighbour", "about": "These values are gathered from the members' own records, and the series may have further members that aren't given here. A pair of members is compared in the methods that have both. The methods disagree on it if two put it in opposite orders, each by more than any stated margin, and it's otherwise too close to tell if one is within that margin. Signs are counted likewise. A percentage is null where the mean size is within the margin. Agreement between methods doesn't show that they're right.", "quantities": [{"quantity": "the level above the valence band, in eV", "methods_and_checks": ["DFT, in supercells of 120 to 224 sites, with the screened hybrid HSE06, r²SCAN with 1/ε∞ of exact exchange (DD-r²SCAN), the middle-range hybrid HISS and plain r²SCAN. Each has its own band edges and its own curves, along the line between the two charges' minima. A small v is a vacancy. HSE06's levels passed their lab check, missing 55 measured ones, mostly in Si, Ge and GaN, by 0.13 eV on average (10% of the gap), while HISS's and r²SCAN's failed it. HSE06's differences within a host missed by 0.14 eV, nearly their own mean size, its only three in oxides were about 0.4 eV too shallow, and no gate oxide or silicon nitride was checked."], "members": [{"member": "v_Si–F_i", "note": "Its own record has further notes.", "HSE06": 0.37, "DD-r²SCAN": 0.33, "r²SCAN": 0.2}, {"member": "C_Si–F_i", "note": "0 is never the stable charge.", "HSE06": 1.01, "DD-r²SCAN": 0.94, "HISS": 1.29, "r²SCAN": 0.68}, {"member": "F_i–O_i", "note": "0 is never the stable charge.", "HSE06": 1.06, "DD-r²SCAN": 0.99, "HISS": 1.33, "r²SCAN": 0.75}, {"member": "S_Si–F_i", "note": "Its own record has further notes. In S_Si–F_i(+1), S has left its site. In S_Si–F_i(0), S has left its site.", "HSE06": 1.09, "DD-r²SCAN": 1.03, "HISS": 1.38, "r²SCAN": 0.73}, {"member": "Zn_Si–F_i", "note": "Its own record has further notes. It's outside the gap in r²SCAN.", "HSE06": 0.05, "DD-r²SCAN": 0.03}, {"member": "Se_Si–F_i", "note": "Its own record has further notes. In Se_Si–F_i(+1), Se has left its site. In Se_Si–F_i(0), Se has left its site.", "HSE06": 1.08, "HISS": 1.37}, {"member": "Sn_Si–F_i", "note": "0 is never the stable charge. Its own record has further notes. In Sn_Si–F_i(0), Sn has left its site.", "HSE06": 0.98, "DD-r²SCAN": 0.96, "HISS": 1.25}, {"member": "Au_Si–F_i", "note": "Its own record has further notes. In Au_Si–F_i(+1), Au has left its site. In Au_Si–F_i(0), Au has left its site.", "HSE06": 0.39, "DD-r²SCAN": 0.34, "HISS": 0.49, "r²SCAN": 0.2}]}, {"quantity": "the mean of the two charges' relaxation energies, in eV", "methods_and_checks": ["DFT, in supercells of 120 to 224 sites, with the screened hybrid HSE06, r²SCAN with 1/ε∞ of exact exchange (DD-r²SCAN), the middle-range hybrid HISS and plain r²SCAN. Each has its own band edges and its own curves, along the line between the two charges' minima. A small v is a vacancy. These missed their lab check: 20 in HSE06, mostly in GaN, were too large by 0.17 eV on average (53% of their mean), as an offset and not a factor, though changes within a host were good to 28%."], "members": [{"member": "v_Si–F_i", "note": "Its own record has further notes."}, {"member": "C_Si–F_i", "note": "0 is never the stable charge. HSE06's, DD-r²SCAN's, HISS's and r²SCAN's rest on an extended curve.", "DD-r²SCAN": 0.18, "r²SCAN": 0.12}, {"member": "F_i–O_i", "note": "0 is never the stable charge. HSE06's, DD-r²SCAN's, HISS's and r²SCAN's rest on an extended curve.", "HSE06": 0.4, "DD-r²SCAN": 0.42, "HISS": 0.47, "r²SCAN": 0.34}, {"member": "S_Si–F_i", "note": "Its own record has further notes. In S_Si–F_i(+1), S has left its site. In S_Si–F_i(0), S has left its site.", "HSE06": 0.01, "DD-r²SCAN": 0.02, "HISS": 0.01, "r²SCAN": 0.01}, {"member": "Zn_Si–F_i", "note": "Its own record has further notes. HSE06's, DD-r²SCAN's and r²SCAN's rest on an extended curve.", "HISS": 0.22, "r²SCAN": 0.07}, {"member": "Se_Si–F_i", "note": "Its own record has further notes. In Se_Si–F_i(+1), Se has left its site. In Se_Si–F_i(0), Se has left its site.", "HSE06": 0.02, "HISS": 0.02}, {"member": "Sn_Si–F_i", "note": "0 is never the stable charge. Its own record has further notes. In Sn_Si–F_i(0), Sn has left its site. HSE06's, DD-r²SCAN's and HISS's rest on an extended curve."}, {"member": "Au_Si–F_i", "note": "Its own record has further notes. In Au_Si–F_i(+1), Au has left its site. In Au_Si–F_i(0), Au has left its site.", "HISS": 0.12, "r²SCAN": 0.07}]}, {"quantity": "the classical barrier to capturing an electron, in eV, where the level is in the gap and the curves give one under 2.5", "methods_and_checks": ["DFT, in supercells of 120 to 224 sites, with the screened hybrid HSE06, r²SCAN with 1/ε∞ of exact exchange (DD-r²SCAN), the middle-range hybrid HISS and plain r²SCAN. Each has its own band edges and its own curves, along the line between the two charges' minima. A small v is a vacancy. These missed their lab check: half of 16 in HSE06 were 0.12 to 2.3 eV where the measured activation energy is under 0.09, so a high one doesn't show that the real capture is slow."], "members": [{"member": "v_Si–F_i", "note": "Its own record has further notes. HSE06's is 1.0 to 1.7, by where the extension begins."}, {"member": "C_Si–F_i", "note": "0 is never the stable charge. HSE06's, DD-r²SCAN's, HISS's and r²SCAN's rest on an extended curve.", "HSE06": 0.0, "DD-r²SCAN": 0.03, "HISS": 0.0, "r²SCAN": 0.0}, {"member": "F_i–O_i", "note": "0 is never the stable charge. HSE06's, DD-r²SCAN's, HISS's and r²SCAN's rest on an extended curve.", "HSE06": 0.06, "DD-r²SCAN": 0.03, "HISS": 0.08, "r²SCAN": 0.07}, {"member": "S_Si–F_i", "note": "Its own record has further notes. In S_Si–F_i(+1), S has left its site. In S_Si–F_i(0), S has left its site. HSE06's, DD-r²SCAN's and HISS's rest on an extended curve.", "HSE06": 0.03, "HISS": 0.02, "r²SCAN": 0.02}, {"member": "Zn_Si–F_i", "note": "Its own record has further notes. HSE06's and HISS's rest on an extended curve."}, {"member": "Se_Si–F_i", "note": "Its own record has further notes. In Se_Si–F_i(+1), Se has left its site. In Se_Si–F_i(0), Se has left its site. HSE06's and HISS's rest on an extended curve.", "HSE06": 0.03, "HISS": 0.03}, {"member": "Sn_Si–F_i", "note": "0 is never the stable charge. Its own record has further notes. In Sn_Si–F_i(0), Sn has left its site. HSE06's, DD-r²SCAN's and HISS's rest on an extended curve.", "HSE06": 0.02, "HISS": 0.02}, {"member": "Au_Si–F_i", "note": "Its own record has further notes. In Au_Si–F_i(+1), Au has left its site. In Au_Si–F_i(0), Au has left its site. HSE06's and HISS's rest on an extended curve."}]}, {"quantity": "the classical barrier to capturing a hole, in eV, where the level is in the gap and the curves give one under 2.5", "methods_and_checks": ["DFT, in supercells of 120 to 224 sites, with the screened hybrid HSE06, r²SCAN with 1/ε∞ of exact exchange (DD-r²SCAN), the middle-range hybrid HISS and plain r²SCAN. Each has its own band edges and its own curves, along the line between the two charges' minima. A small v is a vacancy. These missed their lab check: half of 16 in HSE06 were 0.12 to 2.3 eV where the measured activation energy is under 0.09, so a high one doesn't show that the real capture is slow."], "members": [{"member": "v_Si–F_i", "note": "Its own record has further notes. HSE06's is not found, as the level stops moving.", "r²SCAN": 0.0}, {"member": "C_Si–F_i", "note": "0 is never the stable charge. HSE06's, DD-r²SCAN's and r²SCAN's rest on an extended curve."}, {"member": "F_i–O_i", "note": "0 is never the stable charge.", "r²SCAN": 0.08}, {"member": "S_Si–F_i", "note": "Its own record has further notes. In S_Si–F_i(+1), S has left its site. In S_Si–F_i(0), S has left its site. HSE06's is over 2.5."}, {"member": "Zn_Si–F_i", "note": "Its own record has further notes. DD-r²SCAN's rests on an extended curve.", "HSE06": 0.02, "DD-r²SCAN": 0.03, "HISS": 0.01}, {"member": "Se_Si–F_i", "note": "Its own record has further notes. In Se_Si–F_i(+1), Se has left its site. In Se_Si–F_i(0), Se has left its site. HSE06's is over 2.5."}, {"member": "Sn_Si–F_i", "note": "0 is never the stable charge. Its own record has further notes. In Sn_Si–F_i(0), Sn has left its site. HSE06's is over 2.5."}, {"member": "Au_Si–F_i", "note": "Its own record has further notes. In Au_Si–F_i(+1), Au has left its site. In Au_Si–F_i(0), Au has left its site. HSE06's, DD-r²SCAN's and HISS's rest on an extended curve."}]}]}